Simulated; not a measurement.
{"material": "amorphous Si₆₉La₂₁Al₁₀ oxide", "nominal_atomic_percent": {"Al": 3.51, "La": 7.38, "O": 64.85, "Si": 24.25}, "how_its_cells_were_made": "The learned potential PET-MAD-S 1.6 cooled 6 melts of about 100 atoms (starting temperature 3500 to 4400 K) at 77 to 97 K/ps, with its pressure corrected to DFT's, to 45% of their starting temperature, and then to 300 K in a few ps. VASP, in r²SCAN+rVV10 without spin, then relaxed each glass's atoms and volume at 0 K. Springs kept the hot anions from pairing. So fast a quench leaves more disorder than a real glass has, and the composition may really crystallise or unmix.", "cells": 6, "density": {"method": "The volume that VASP's r²SCAN+rVV10 gave after the learned potential's quench.", "known_error": "It was 4% from the measured density (root mean square) in 45 oxide glasses and dense films.", "g_per_cm3": 3.39}, "thermal_conductivity": {"method": "Calculated by the harmonic theory of Allen and Feldman, in r²SCAN+rVV10 without spin, by our plane-wave PAW DFT code. That relaxed each cell's atoms again at its volume, to 0.003 eV/Å, and found its force constants by perturbation theory, at 500 eV and Γ. They were interpolated to 4×4×4 wavevectors, with the long-ranged forces of the Born charges. A mode's diffusivity sums its couplings to the others by the heat flux, and we gave that sum's delta function a Gaussian's standard deviation of 1.3 to 1.4 meV, which is four spacings of the lower half of the modes. The modes have Bose–Einstein statistics, and the structure is frozen at every temperature. Anharmonicity, the long free paths of sound waves, any electrons' heat and a film's interfaces are left out.", "known_error": "It usually reads low, and it failed its check on films. For about 55 bulk oxide glasses at room temperature, it gave a median 0.8 of the measured value, and 0.65 to 1.1 for eight in ten. About a quarter of those were measured as diffusivities, which we multiplied by our own heat capacities. For 19 oxide and nitride films the median was 0.8 too, but that range was 0.5 to 1.6, and it predicted the changes between one laboratory's films no better than assuming none. In–Zn and In–Ga–Zn oxides read 0.45 to 0.75, and no oxide of Hf or Zr could be checked. Other temperatures are nearly unchecked, and the cold values can be much lower still, as Si₃N₄'s was at 100 K.", "numerical_tests": "In tests on three to fourteen oxide cells each, other k-points, a higher cutoff or HSE06 moved the value at 300 K by under 2%. Twice the atoms moved Al₂O₃'s by 2%, and SiO₂'s by −1 ± 8%. VASP's force constants, with our own sum, agreed within 3% in two cells.", "cautions": ["Some of these results are doubtful; see the notes after them."], "at_300_k_w_per_m_k": 0.731, "its_standard_error_over_the_cells": 0.01, "by_cell_at_300_k_w_per_m_k": {"1": 0.761, "2": 0.688, "3": 0.699, "4": 0.755, "5": 0.751, "6": 0.732}, "thermal_diffusivity_at_300_k_mm2_per_s": 0.385, "by_temperature_w_per_m_k": {"100 K": 0.379, "150 K": 0.513, "200 K": 0.609, "250 K": 0.678, "300 K": 0.731, "400 K": 0.804, "500 K": 0.851, "600 K": 0.881}, "notes_on_the_results": {"cautions": ["In cell 2, some interpolated modes away from Γ are imaginary, and are left out."]}}, "minimum_thermal_conductivity": {"method": "Cahill and Pohl's formula, for comparison, with the speeds of sound from Voigt's averages of VASP's r²SCAN+rVV10 elastic constants. For those a learned potential proposed how the ions follow a strain.", "known_error": "For about 75 oxides and nitrides, the value at 300 K was a median 1.0 times the measured one, and 0.7 to 1.6 for eight in ten. Such cells' Young's moduli average about a fifth under the measured ones, so the speeds are probably a tenth low.", "longitudinal_and_transverse_speeds_km_per_s": [5.2, 2.89], "at_300_k_w_per_m_k": 0.94, "at_high_temperature_w_per_m_k": 1.1}, "thermodynamics": {"method": "Our harmonic sums over the same r²SCAN+rVV10 modes of our DFT code, at constant volume.", "known_error": "They weren't checked against measurements. They leave out anharmonicity, expansion, the glass transition and the configurational entropy.", "heat_capacity_j_per_g_k": {"100 K": 0.223, "150 K": 0.334, "200 K": 0.424, "250 K": 0.498, "300 K": 0.56, "400 K": 0.651, "500 K": 0.711, "600 K": 0.752}, "vibrational_entropy_at_300_k_j_per_k_and_mole_of_atoms": 16.5, "zero_point_energy_mev_per_atom": 93.2}, "vibrations": {"method": "Our sums over the same harmonic r²SCAN+rVV10 modes and Allen–Feldman diffusivities of our DFT code, with the cells pooled. A participation ratio is 1 where all atoms share a mode's energy equally.", "known_error": "They weren't checked against measurements. In four cells of various glasses, VASP's wavenumbers agreed within about 5 cm⁻¹ (root mean square). So small a cell describes the lowest band poorly, and overstates a localised mode's participation ratio.", "columns": ["per cent of the modes", "their mean diffusivity in mm²/s", "per cent of the conductivity at 300 K", "their mean participation ratio at Γ", "per cent of the infrared intensity at Γ, by the Born charges of every cell"], "by_wavenumber_per_cm": {"0 to 100": [8.5, 0.659, 22.4, 0.22, 0.7], "100 to 200": [14.3, 0.475, 26.4, 0.39, 3.3], "200 to 300": [12.4, 0.389, 17.5, 0.45, 3.4], "300 to 400": [12.4, 0.336, 13.5, 0.43, 5.6], "400 to 500": [11.9, 0.314, 10.5, 0.43, 10.4], "500 to 600": [6.2, 0.208, 3.1, 0.35, 3.3], "600 to 700": [4.9, 0.201, 1.9, 0.28, 4.2], "700 to 800": [5.9, 0.192, 1.7, 0.25, 5.7], "800 to 900": [4.0, 0.092, 0.5, 0.12, 7.9], "900 to 1000": [6.7, 0.138, 0.8, 0.15, 23.2], "1000 to 1100": [8.0, 0.221, 1.2, 0.2, 21.4], "1100 to 1200": [4.2, 0.269, 0.6, 0.13, 10.1], "1200 to 1300": [0.5, 0.096, 0.0, 0.03, 0.9]}}, "dielectric_response": {"method": "Perturbation theory in r²SCAN+rVV10 by our DFT code, on a shifted 2×2×2 mesh, with the ions' part from the harmonic modes at Γ. One soft mode can dominate that part in a cell, so these are medians over every cell.", "known_error": "These weren't themselves checked against measurements. In 356 oxide cells both constants were a median 2% above those of a method in VASP, whose static constant erred by about 25% against measured oxides. That one was 1.6 to 1.8 times too high for five of nine films with much La or Zr, and only 0.4 to 0.6 of the four highest measured constants, those of Nb₂O₅, SrTa₂O₆, LaLuO₃ and a bismuth borate.", "electronic_dielectric_constant": 2.69, "static_dielectric_constant": 8.38, "mean_born_charges_e": {"Al": 2.73, "La": 3.9, "O": -1.81, "Si": 3.25}}, "run_times": ["r²SCAN+rVV10 relaxation, perturbation theory with a field and Allen–Feldman sums in our DFT code, 6 runs (97 to 102 atoms): 386 to 590 s each on 16 vCPUs (AMD EPYC)."]}